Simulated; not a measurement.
{"formula": "HfPd4Al5", "space_group": "P4/mmm", "property": "relaxed structure and formation energy", "method": {"name": "r²SCAN", "program": "dft", "known_error": "On alloys and other crystals with few anions or none in our tests, it missed measured formation enthalpies by 0.05 eV per atom and volumes by 1.5% on average. Its competing phases and elements may have used any of our builds. Put on one zero, their energies agreed within 0.13 meV per atom in nine of ten, but about one magnetic run in fifty ended in another state."}, "notes": ["A learned potential took the relaxation's first steps, and DFT finished it. No distortion of lower symmetry was looked for, except any that an order of spins or orbitals brings, so the crystal may be unstable against one.", "The values with spin–orbit coupling rest on a further run, with no atom moved. All the others leave it out.", "The hull is built from a list of measured and predicted phases of these elements, in the same method. Most of those were relaxed by a learned potential and then loosely by DFT, which in a few left the potential's cell as it was.", "In our tests the cohesive energies of 22 transition metals missed by 0.4 eV per atom on average, and a compound carries its elements' errors in proportion.", "The states at the Fermi level are averaged over about 0.1 eV.", "A label such as Pd1 counts that element's sites, in the structure's order.", "The formation energy is relative to hcp Hf, fcc Pd (ferromagnetic in r²SCAN, unlike the real metal; the moments lower that metal by about 10 meV per Pd atom) and fcc Al.", "Our list of phases has no other structure of this formula, so none was compared."], "structure": {"cell": {"a": 3.038, "c": 16.316}, "sites": [["Hf", "1a", 0, 0, 0], ["Pd", "2g", 0, 0, 0.2174], ["Pd", "2g", 0, 0, 0.4055], ["Al", "1d", 0.5, 0.5, 0.5], ["Al", "2h", 0.5, 0.5, 0.1237], ["Al", "2h", 0.5, 0.5, 0.3116]], "relaxed_in": "r²SCAN", "before_relaxation": {"source": "a calculated one from the Alexandria database", "space_group": "P4/mmm", "cell": {"a": 3.072, "c": 16.292}, "sites": [["Hf", "1a", 0, 0, 0], ["Pd", "2g", 0, 0, 0.2173], ["Pd", "2g", 0, 0, 0.4056], ["Al", "1d", 0.5, 0.5, 0.5], ["Al", "2h", 0.5, 0.5, 0.1239], ["Al", "2h", 0.5, 0.5, 0.312]]}}, "values": {"formation_energy_eV_per_atom": -0.808, "energy_above_hull_meV_per_atom": 46, "cohesive_energy_eV_per_atom": 4.88, "band_gap_eV": 0.0, "states_at_fermi_level_per_eV_per_atom": 0.35, "unenhanced_sommerfeld_coefficient_mJ_per_K2_per_mol_of_atoms": 0.83, "density_g_per_cm3": 8.15, "volume_Å3_per_atom": 15.06, "magnetic_order": "none", "formation_energy_with_spin_orbit_eV_per_atom": -0.805, "band_gap_with_spin_orbit_eV": 0.0, "states_at_fermi_level_with_spin_orbit_per_eV_per_atom": 0.35, "dimensions_of_bonding": 3, "is_polar": false, "nearest_neighbours_Å": {"Pd–Al": 2.64, "Hf–Al": 2.95}, "neighbours": {"Hf": "8 Al at 2.95 Å and 4 Hf at 3.04 Å [cuboctahedron]", "Pd1": "8 Al at 2.64 Å and 5 Pd (4 at 3.04 and 1 at 3.07 Å)", "Pd2": "8 Al at 2.64 Å and 6 Pd (4 at 3.04, 1 at 3.07 and 1 at 3.08 Å)", "Al1": "8 Pd at 2.64 Å and 6 Al (4 at 3.04 and 2 at 3.07 Å)", "Al2": "4 Pd at 2.64 Å, 4 Hf at 2.95 Å and 5 Al (4 at 3.04 and 1 at 3.07 Å)", "Al3": "8 Pd at 2.64 Å and 6 Al (4 at 3.04 and 2 at 3.07 Å)"}, "shortest_distances_of_other_pairs_Å": {"Hf–Pd": 3.55}, "lowest_mixture_of_other_formulas": [{"formula": "PdAl", "space_group": "P2_13", "share_of_atoms": 0.578, "formation_energy_eV_per_atom": -0.926, "structure_is_from": "the Materials Project"}, {"formula": "Hf6Pd7Al16", "space_group": "Fm-3m", "share_of_atoms": 0.322, "formation_energy_eV_per_atom": -0.75, "structure_is_from": "the Materials Project"}, {"formula": "HfPdAl", "space_group": "P-62c", "share_of_atoms": 0.1, "formation_energy_eV_per_atom": -0.77, "structure_is_by_analogy": true}], "energy_above_that_mixture_meV_per_atom": 46}, "notes_on_the_results": {"notes": ["No lower state came from starting with parallel or opposed spins."]}, "run_times": {"relaxation_and_ground_state": ["The learned potential PET-MAD, first guess at the structure, which DFT may not use (10 atoms): 13 s on 4 vCPUs (AMD EPYC).", "r²SCAN single point, 6 runs (10 atoms): from 8 s (256 k-points, light settings) to 16 s (256 k-points, spin-polarised, light settings) on 4 vCPUs (AMD EPYC), summing to 75 s.", "r²SCAN single point, 4 runs (20 atoms, 128 k-points, spin-polarised, light settings): 9 to 14 s each on 16 vCPUs, summing to 45 s.", "r²SCAN relaxation (10 atoms, 288 k-points, 6 steps): 10 s on 16 vCPUs (AMD EPYC).", "r²SCAN single point with band energies (10 atoms, 324 k-points, bands at 162 k-points): 10 s on 16 vCPUs (AMD EPYC).", "r²SCAN single point with density of states (10 atoms, 162 k-points, 1,296-point k-mesh for the density of states): 16 s on 4 vCPUs (AMD EPYC).", "r²SCAN+SOC single point with density of states (10 atoms, 162 k-points, 1,296-point k-mesh for the density of states): 18 s on 16 vCPUs (AMD EPYC).", "Together these used 29 vCPU-minutes."]}}